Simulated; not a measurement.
{"formula": "SrAg2", "space_group": "Imma", "property": "surface energy and work function", "of": {"face": "(0 1 1)", "termination": "SrAg, with Ag at 1.01 Å beneath it as cut"}, "method": {"name": "r²SCAN on a slab", "program": "dft", "known_error": "In our r²SCAN tests, work functions were 0.2 eV too low on average and up to 0.7 (37 faces of 16 crystals), and five elements' mean surface energies within 21% of measurement; compounds' are untested."}, "notes": ["The surface stress is rough: in our test on one face of a metal, it went from 0.8 to 1.9 N/m with the mesh and the thickness.", "The cut breaks 22.0 Sr–Ag (3.36 to 3.51 Å), 3.7 Ag–Ag (2.82 Å) and 3.7 Sr–Sr (3.92 Å) bonds per nm², for the two new faces together.", "The slab is bare and stoichiometric. A learned potential (PET-OMat) chose its cut and starting positions, from which r²SCAN relaxed it. A reconstruction may have been missed, and no other thickness was tried."], "caution": "The crystal's structure or ground state is in some doubt; see the notes after the results.", "values": {"surface_energy_J_per_m2": 0.6, "work_function_eV": 2.61, "tensile_surface_stress_averaged_over_directions_N_per_m": 0.3, "outer_atoms_move_out_from_slab_middle_A": {"Ag": -0.2, "Sr": 0.0}}, "structure": {"cell": {"a": 4.829, "b": 7.703, "c": 8.231}, "sites": [["Sr", "4e", 0, 0.25, 0.0446], ["Ag", "8h", 0, 0.0554, 0.6634]], "relaxed_in": "r²SCAN", "starting_structure": "a measured one from the Crystallography Open Database", "slab": {"atoms": 18, "thickness_A": 16.9, "surface_cell": {"a": 4.83, "b": 6.13, "gamma": 66.8}}}, "ground_state": {"method": "r²SCAN", "program": "dft", "energy_above_hull_meV_per_atom": 0, "magnetic_order": "none"}, "notes_on_the_results": {"notes": ["Another cut of this face gives 0.66 J/m².", "The remaining notes are on the crystal's structure and ground state.", "Learned potentials relaxed some other structures of this formula and put them higher, and DFT didn't calculate them, so one may still be lower."]}, "run_times": {"this_property": ["The learned potential PET-OMat, first guess at the structure, which DFT may not use (6 atoms): 14 s on 4 vCPUs (Intel Xeon).", "The learned potential PET-OMat, screening and relaxations of candidate slabs, 3 runs (at most 112 atoms): from 34 s (1 face) to 98 s (12 faces) on 16 vCPUs (Intel Xeon), summing to 2.8 min.", "r²SCAN relaxation in a fixed cell, 2 runs (18 atoms, 64 k-points, cell with vacuum, 3 steps): 44 to 48 s each on 4 vCPUs (AMD EPYC 9R45).", "r²SCAN relaxation in a fixed cell, 4 runs (24 atoms, cell with vacuum, 3 steps): from 28 s to 31 s (both of those: 40 k-points) on 16 vCPUs (AMD EPYC), summing to 2.0 min.", "r²SCAN single point, 3 runs: from 59 s to 1.8 min (both of those: 18 atoms, 144 k-points, cell with vacuum) on 4 vCPUs, summing to 3.9 min.", "r²SCAN single point, 6 runs: from 18 s (6 atoms, 1,296 k-points) to 48 s (24 atoms, 96 k-points, cell with vacuum) on 16 vCPUs, summing to 3.2 min.", "Together these used 2.5 vCPU-hours.", "These runs were for 6 cuts of its faces together."]}}